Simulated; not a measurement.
{"formula": "K2RaSnPo4", "space_group": "I-42m", "property": "refractive index and optical absorption", "method": {"name": "r²SCAN with spin–orbit coupling, by independent particles, with the shift that would give HSE06's gap without the coupling, and without excitons, local fields or phonons", "program": "dft", "known_error": "In our tests it missed 15 measured gaps of compounds of Tl, Pb or Bi by 0.4 eV on average, mostly too low, and eight refractive indices were 4% too high."}, "notes": ["Each transition is smeared by 0.1 eV, which limits how well an onset is placed.", "The remaining notes are on the crystal's structure and ground state.", "Nearly all the compounds of Po and Ra from which the hull is built are copies of like elements' compounds, so a missing competing phase is likelier than usual.", "The ground state's two gaps alone don't show whether spin–orbit coupling has inverted the bands.", "Without spin–orbit coupling, the gap in r²SCAN+rVV10 of a compound of Pb, Bi or Po can be far wider than the real one, as it is in PbTe and Bi₂Te₃.", "With spin–orbit coupling a gap in r²SCAN+rVV10 is usually too narrow, unless the bands are inverted, so it needn't be nearer the real one than the gap without."], "caution": "Some of these results are doubtful; see the notes after them.", "values": {"refractive_index_at_long_wavelengths": 2.94, "electronic_permittivity": 8.67, "refractive_index_at_589_nm": 2.24, "refractive_index_at_589_nm_by_polarisation": {"across c": 2.2, "along c": 2.32}, "birefringence_at_long_wavelengths": 0.028, "birefringence_at_589_nm": 0.121, "abbe_number": null, "onset_of_direct_absorption_at_1_per_μm_eV": 1.09, "onset_above_band_gap_eV": 0.29, "onset_of_direct_absorption_at_10_per_μm_eV": 1.64, "direct_absorption_at_589_nm_per_μm": 22, "efficiency_of_an_ideal_solar_cell_0.5_μm_thick_by_direct_absorption_percent": 21.0}, "structure": {"cell": {"a": 8.601, "c": 8.662}, "sites": [["K", "4c", 0, 0.5, 0], ["Ra", "2a", 0, 0, 0], ["Sn", "2b", 0, 0, 0.5], ["Po", "8i", 0.1962, 0.1962, 0.3102]], "relaxed_in": "r²SCAN+rVV10", "starting_structure": "a guess, made by putting other elements into another crystal's structure, with its cell estimated from like compounds, by learned potentials and a fit to DFT's volumes"}, "ground_state": {"method": "r²SCAN+rVV10", "program": "dft", "energy_above_hull_meV_per_atom": 0, "magnetic_order": "none"}, "notes_on_the_results": {"notes": ["Every transition is moved up by 0.34 eV, which without the coupling would make the least direct gap 1.05 eV, as in HSE06. The coupling narrows r²SCAN's least direct gap by 0.03 eV, to 0.68 eV, which the shift makes 1.02 eV. It narrows r²SCAN's band gap by 0.25 eV, and the same change turns the 1.05 eV in HSE06 into 0.80 eV.", "The absorption at 589 nm is rough: near that height above the edge, a sum on this k-mesh without the coupling is up to 40% off the converged absorption. The absorption that is given below without the coupling is the converged one.", "The polarisations' onsets lie close together: their spread, from where one reaches 1 per μm to where all do, is 0.02 eV.", "Up to 8 eV, the mean ε₂, smoothed by 0.1 eV, has peaks of 10 at 1.8 eV, 8.1 at 3.2 eV, 9.5 at 4.1 eV and 7.4 at 5.2 eV.", "Light of 589 nm lies above the direct gap, so the index there is the real part of a complex one, which we haven't tested and which can change fast with the wavelength. The mean index doesn't rise from 656 nm to 486, where it is 3.04 and 2.60, so it has no Abbe number.", "Sunlight (AM1.5G) offers 54.6 mA/cm² above the band gap of 0.80 eV, of which a film 500 nm thick on a mirror, with no reflection at its front, absorbs 44.6 by direct transitions. With only the radiative loss of a perfect absorber with that gap, a film's efficiency would be 21.0%.", "Without the coupling, by the same functional and shift, absorption would reach 1 per μm at 1.67 eV, which is 0.62 eV above its band gap of 1.05 eV; at 589 nm the absorption would be 22 per μm and the index 3.94; a film's efficiency would be 17.5%.", "HSE06's own gap with the coupling is 0.69 eV, where this spectrum takes 0.80."]}, "run_times": {"this_property": ["r²SCAN single point, 2 runs (8 atoms): 19 s (3×3×3 k-mesh) and 47 s (5×5×5 k-mesh) on 4 vCPUs (Intel Xeon).", "r²SCAN single point with band energies, 3 runs (8 atoms, 72 k-points): from 45 s (bands at 10 k-points) to 1.8 min (bands at 61 k-points) on 4 vCPUs (Intel Xeon), summing to 3.3 min.", "HSE06 single point with band energies (8 atoms, 4×4×4 k-mesh, bands at 1 k-point): 73 s on 32 vCPUs (Intel Xeon).", "r²SCAN+SOC single point with band energies (8 atoms, 4×4×4 k-mesh, with a search for the band edges over many further k-points): 2.7 min on 16 vCPUs (Intel Xeon).", "r²SCAN+SOC ground state and band symmetries (8 atoms, 4×4×4 k-mesh): 80 s on 16 vCPUs (Intel Xeon).", "r²SCAN+SOC single point with independent-particle optics (8 atoms, 5×5×5 k-mesh, 15×15×15 k-mesh for the optics, 118 empty bands): 28 min on 32 vCPUs (Intel Xeon).", "r²SCAN single point with independent-particle optics (8 atoms, 5×5×5 k-mesh, 15×15×15 k-mesh for the optics, 59 empty bands): 6.1 min on 16 vCPUs (Intel Xeon).", "r²SCAN single point with independent-particle optics (8 atoms, 5×5×5 k-mesh, 59 empty bands, k·p interpolation between the k-points): 9.7 min on 4 vCPUs (Intel Xeon).", "Together these used 19 vCPU-hours."]}}